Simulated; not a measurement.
{"formula": "PtSbAs", "space_group": "P2_1/c", "property": "electric field gradients and quadrupole couplings", "method": {"name": "r²SCAN", "program": "dft", "known_error": "In our tests on 74 crystals, 83 quadrupole couplings of various elements lay typically 10% from the measured ones, and within 25% four times in five, though small ones can be far off."}, "notes": ["The gradients are for atoms at rest. Vzz is the tensor's principal value of largest size. A coupling is the size of eQVzz/h, for the isotope's tabulated quadrupole moment Q (Stone, IAEA, INDC(NDS)-0833, 2021).", "Spin–orbit coupling is left out, which can move the gradients at and beside Pt and Sb. In our tests it moved some heavy elements' by next to nothing, and Bi's in Bi₂Se₃ by over half."], "caution": "Some of these results are doubtful; see the notes after them.", "structure": {"cell": {"a": 6.461, "b": 6.27, "c": 6.468, "beta": 103.78}, "sites": [["Pt", "4e", 0.2386, 0.0091, 0.2455], ["Sb", "4e", 0.3496, 0.6225, 0.1494], ["As", "4e", 0.1411, 0.1281, 0.8587]], "relaxed_in": "r²SCAN", "starting_structure": "a calculated one from the Alexandria database"}, "values": {"sites": {"Pt": {"Vzz_1e21_V_per_m2": null}, "Sb": {"Vzz_1e21_V_per_m2": 10.4, "asymmetry": 0.48, "isotope": "121Sb", "quadrupole_coupling_size_MHz": 137, "highest_NQR_line_MHz": 39.4}, "As": {"Vzz_1e21_V_per_m2": 6.32, "asymmetry": 0.32, "Vzz_axis": "towards a neighbouring Sb", "isotope": "75As", "quadrupole_coupling_size_MHz": 47.5, "highest_NQR_line_MHz": 24.2}}}, "ground_state": {"method": "r²SCAN", "program": "dft", "energy_above_hull_meV_per_atom": 42, "magnetic_order": "none"}, "notes_on_the_results": {"notes": ["In 10²¹ V/m², Vzz comes out as −4.22 (asymmetry 0.86) at Pt. That isn't given as a value, since it's what is left of large parts that cancel, on which our codes have disagreed.", "By Löwdin's projections, As's p orbital along the axis of Vzz holds 1.07 electrons, and the two across it 1.23 each on average. These counts move charge from anions to cations, so they compare only between sites with like neighbours, and to about 0.03 electron. In our tests an imbalance of under 0.2 electron followed the gradient poorly.", "At Sb, a coarser mesh of k-points may change the gradient by up to a quarter, or by 0.04 × 10²¹ V/m² where it is small.", "Where the asymmetry is near 1, Vzz's sign and axis say little.", "The remaining notes are on the crystal's structure and ground state.", "Another structure of this formula, one built by analogy with a form of PtBiSb, in space group P2_13, lies 24 meV per atom below the crystal."]}, "run_times": {"this_property": ["r²SCAN single point with electric field gradients, 2 runs (12 atoms): 13 s (360 k-points) and 28 s (720 k-points) on 16 vCPUs (Intel Xeon).", "r²SCAN single point (12 atoms, 360 k-points): 30 s on 16 vCPUs (Intel Xeon).", "Together these used 19 vCPU-minutes."]}}